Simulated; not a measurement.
{"formula": "Na2HfSnS4", "space_group": "P2/m", "property": "refractive index and optical absorption", "method": {"name": "r²SCAN by independent particles, moved to HSE06's gap, without excitons, local fields, phonons or spin–orbit coupling", "program": "dft", "known_error": "In our tests on 54 crystals with direct gaps over 1.2 eV, it missed the refractive index measured below the gap by 3% on average, while Abbe numbers were about a quarter too high, and absorption near the edge was often only half the measured."}, "notes": ["Coordinates of k are in the reciprocal axes of the conventional cell."], "caution": "Some of these results are doubtful; see the notes after them.", "structure": {"cell": {"a": 6.864, "b": 3.852, "c": 6.992, "beta": 108.36}, "sites": [["Na", "1a", 0, 0, 0], ["Na", "1f", 0, 0.5, 0.5], ["Hf", "1e", 0.5, 0.5, 0], ["Sn", "1g", 0.5, 0, 0.5], ["S", "2m", 0.2825, 0, 0.7817], ["S", "2n", 0.2747, 0.5, 0.2259]], "relaxed_in": "r²SCAN", "starting_structure": "a calculated one from the Alexandria database"}, "values": {"refractive_index_at_long_wavelengths": 2.81, "electronic_permittivity": 7.9, "refractive_index_at_589_nm": 3.52, "refractive_index_at_589_nm_by_polarisation": {"perpendicular to the bc plane": 2.55, "along b": 3.36, "along c": 4.41}, "birefringence_at_long_wavelengths": 0.729, "birefringence_at_589_nm": 1.859, "abbe_number": null, "onset_of_direct_absorption_at_1_per_μm_eV": 1.79, "onset_above_band_gap_eV": 1.32, "onset_of_direct_absorption_at_10_per_μm_eV": 2.23, "direct_absorption_at_589_nm_per_μm": 3.3, "efficiency_of_an_ideal_solar_cell_0.5_μm_thick_by_direct_absorption_percent": 5.2}, "ground_state": {"method": "r²SCAN", "program": "dft", "energy_above_hull_meV_per_atom": 65, "magnetic_order": "none"}, "notes_on_the_results": {"notes": ["Every transition is moved up by 0.41 eV, which makes the least direct gap 0.69 eV, as in HSE06. The band gap in HSE06 is 0.47 eV, and without phonons nothing is absorbed between the two.", "The transition across r²SCAN's least direct gap, at the zone-boundary point k = (0, 0, 0.5), is weak: its Kane energy 2|p|²/m is 0.03 eV, as a mean over polarisations. The first transition at that point whose mean Kane energy is 1 eV or more lies 1.44 eV higher.", "Direct absorption that is under 1 per μm, but can still matter in a thick piece, begins at the least direct gap of 0.69 eV.", "Some polarisation reaches 1 per μm at 0.73 eV, but from 0.76 to 1.76 eV none does, and only at 2.79 eV do they all. The first polarisation lies at 10° from c and the last perpendicular to the bc plane, 81° apart. In between, the strongest absorption falls back to 0.23 per μm, at 1.73 eV.", "Up to 8 eV, the mean ε₂, smoothed by 0.1 eV, has peaks of 11 at 2.7 eV, 9.1 at 5.4 eV and 9.3 at 6.9 eV.", "Light of 589 nm lies above the direct gap, so the index there is the real part of a complex one, which we haven't tested and which can change fast with the wavelength. The mean index rises by 0.2630 from 656 to 486 nm, for an Abbe number of 9.6, which doesn't count, since the crystal absorbs at or near those wavelengths.", "Sunlight (AM1.5G) offers 66.8 mA/cm² above the band gap of 0.47 eV, of which a film 500 nm thick on a mirror, with no reflection at its front, absorbs 28.9 by direct transitions. With only the radiative loss of a perfect absorber with that gap, a film's efficiency would be 5.2%. That is as uncertain as the absorption near the edge.", "The shift exceeds the gap that it corrects, so the strength of the absorption near the edge is uncertain.", "A weaker band lies below the main absorption, and the onset at 1 per μm may be either's.", "The onsets share the error of HSE06's gap. In our tests on 27 semiconductors to which it gave under 1 eV, HSE06 missed the measured gap by 0.2 eV on average.", "The remaining notes are on the crystal's structure and ground state.", "In r²SCAN, a gap as narrow as this crystal's is often half the real one, or less."]}, "run_times": {"this_property": ["HSE06 single point with band energies, 2 runs (8 atoms, 80 k-points): 9 s (bands at 4 k-points) and 44 s (bands at 5 k-points) on 16 vCPUs.", "r²SCAN single point with independent-particle optics (8 atoms, 225 k-points, 80 bands, k·p interpolation between the k-points): 65 s on 4 vCPUs (Intel Xeon).", "r²SCAN single point with independent-particle optics (8 atoms, 225 k-points, 1 k-point for the optics, 16 empty bands): 27 s on 4 vCPUs (Intel Xeon).", "Together these used 20 vCPU-minutes."]}}